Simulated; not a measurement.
{"formula": "SrBe2(PO4)2", "space_group": "P2_1/c", "property": "elastic stiffness", "method": {"name": "r²SCAN, from the stresses under strains of about 1% with the atoms relaxed, at 0 K", "program": "dft", "known_error": "In our tests of r²SCAN on semiconductors and insulators without moments, the bulk modulus was typically 6% from the measured one (167 crystals), and the shear modulus 4%, mostly too high (57)."}, "notes": ["The constants are the independent ones, in Voigt's notation, with x along a and y in the plane of a and b.", "The first three moduli are a polycrystal's, as Hill's means of Reuss's and Voigt's bounds, and they give the sound speeds and the Debye temperature. The hydrostatic bulk modulus is a single crystal's, in the limit of zero pressure. The minimum conductivity is Cahill's estimate of what vibrations alone would carry in the same solid fully disordered, at high temperature, and isn't the crystal's.", "An elastically stable crystal can still have unstable vibrations.", "The remaining notes are on the crystal's structure and ground state.", "The gap in r²SCAN is typically 20 to 30% too narrow, by our tests."], "values": {"bulk_modulus_GPa": 84.9, "shear_modulus_GPa": 50.7, "young_modulus_GPa": 127, "poisson_ratio": 0.25, "elastically_stable": true, "elastic_constants_GPa": {"C11": 170, "C12": 57.9, "C13": 66.8, "C22": 189, "C23": 45.0, "C33": 99.6, "C44": 58.6, "C55": 50.4, "C66": 60.9, "C15": -3.8, "C25": -3.4, "C35": 6.6, "C46": -6.3}, "density_g_per_cm3": 3.24, "hydrostatic_bulk_modulus_GPa": 81.2, "bulk_modulus_bounds_GPa": [81.2, 88.6], "shear_modulus_bounds_GPa": [48.1, 53.2], "universal_anisotropy_index": 0.62, "bulk_over_shear_modulus": 1.68, "young_moduli_along_x_y_z_GPa": [120, 162, 69.0], "linear_compressibilities_along_x_y_z_per_TPa": [1.95, 2.91, 7.46], "longitudinal_sound_speed_km_per_s": 6.86, "transverse_sound_speed_km_per_s": 3.95, "mean_sound_speed_km_per_s": 4.39, "debye_temperature_K": 577, "minimum_lattice_thermal_conductivity_W_per_m_K": 1.6}, "measured": ["Measured: density 3.244 g/cm³ (strontiohurlbutite, calculated from X-ray cell, X-ray diffraction)."], "structure": {"cell": {"a": 8, "b": 8.994, "c": 8.414, "beta": 90.13}, "sites": [["Sr", "4e", 0.2443, 0.0877, 0.3906], ["Be", "4e", 0.071, 0.081, 0.7726], ["Be", "4e", 0.4264, 0.693, 0.4366], ["P", "4e", 0.0637, 0.6953, 0.4335], ["P", "4e", 0.4378, 0.0857, 0.7684], ["O", "4e", 0.0095, 0.5879, 0.2997], ["O", "4e", 0.0492, 0.6426, 0.8719], ["O", "4e", 0.0626, 0.1812, 0.9296], ["O", "4e", 0.2392, 0.6617, 0.4914], ["O", "4e", 0.2592, 0.0934, 0.6986], ["O", "4e", 0.4436, 0.1867, 0.9139], ["O", "4e", 0.4438, 0.6385, 0.8649], ["O", "4e", 0.494, 0.5731, 0.3054]], "relaxed_in": "r²SCAN", "starting_structure": "a calculated one from the Materials Project"}, "ground_state": {"method": "r²SCAN", "program": "dft", "energy_above_hull_meV_per_atom": 0, "magnetic_order": "none"}, "run_times": {"this_property": ["r²SCAN relaxation in a fixed cell for the elastic constants, 9 runs (52 atoms, 36 k-points): from 24 s (3 steps) to 69 s (6 steps) on 16 vCPUs, summing to 7.0 min."]}}